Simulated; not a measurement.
{"formula": "CaGeO3", "space_group": "Pnma", "property": "band gap under pressure", "method": {"name": "r²SCAN, from cells of slightly less and more volume with the shape and atoms relaxed, at 0 K", "program": "dft", "known_error": "In our tests of r²SCAN on nine mostly stiff crystals without moments, the gap's dE/d ln V was on average 1.0 eV from the measured one and its dE/dP 7 meV per GPa, though a soft crystal's error per GPa can be many times that."}, "notes": ["The remaining notes are on the crystal's structure and ground state.", "A real form can lie above another if it is made at high pressure or temperature. DFT can also misrank two forms, as r²SCAN puts rutile above anatase, and hcp Co above bcc.", "The gap in r²SCAN is typically 20 to 30% too narrow, by our tests."], "structure": {"cell": {"a": 5.286, "b": 7.449, "c": 5.261}, "sites": [["Ca", "4c", 0.035, 0.25, 0.493], ["Ge", "4a", 0, 0, 0], ["O", "4c", 0.4882, 0.25, 0.5676], ["O", "8d", 0.2145, 0.5351, 0.7137]], "relaxed_in": "r²SCAN", "starting_structure": "a calculated one from the Materials Project"}, "values": {"gap_slope_with_pressure_meV_per_GPa": 57.2, "gap_slope_with_log_volume_eV": -11.4, "least_direct_gap_slope_with_log_volume_eV": -11.6, "hydrostatic_bulk_modulus_GPa": 199}, "measured": ["The measured bulk modulus is 194.6 GPa, at room temperature, by ultrasonic interferometry, on a polycrystal (Liu and Li, Physical Review B, 2007).", "Crystals usually soften as they warm, so a modulus that is measured at room temperature tends to lie below the true one at 0 K.", "Measured: bulk modulus 194 GPa (GdFeO3-type perovskite, isothermal, from high-pressure compression)."], "ground_state": {"method": "r²SCAN", "program": "dft", "energy_above_hull_meV_per_atom": 65, "band_gap_eV": 2.88, "magnetic_order": "none"}, "notes_on_the_results": {"notes": ["With 2% less and more volume (steps of 0.02 in ln V), and the shape and atoms relaxed, the pressure changes by +4.17 and −3.80 GPa, which is a bulk modulus of 199 GPa. Each 1% of volume changes a by 0.35%, b by 0.33% and c by 0.31%.", "The r²SCAN gap changes by +234 meV when squeezed and by −222 meV when stretched, so dE/d ln V is −11.40 eV and dE/dP is 57.2 meV per GPa.", "The least direct gap changes by +237 meV when squeezed and by −226 meV when stretched, so its dE/d ln V is −11.58 eV and its dE/dP is 58.1 meV per GPa.", "The remaining notes are on the crystal's structure and ground state.", "The crystal lies 65 meV per atom above another structure of this formula, one from the Materials Project in space group I4_1/a."]}, "run_times": {"this_property": ["r²SCAN relaxation in a fixed cell, 6 runs (20 atoms, 200 k-points): from 13 s (1 step) to 44 s (6 steps) on 16 vCPUs, summing to 2.6 min.", "r²SCAN single point with band energies, 3 runs (20 atoms, 54 k-points, bands at 43 k-points): 10 to 12 s each on 4 vCPUs (AMD EPYC), summing to 32 s.", "Together these used 43 vCPU-minutes."]}}